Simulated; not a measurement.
{"formula": "Mg2TaPt3Sb3", "space_group": "Cc", "property": "band gap under pressure", "method": {"name": "r²SCAN, from cells of slightly less and more volume with the shape and atoms relaxed, at 0 K", "program": "dft", "known_error": "In our tests of r²SCAN on nine mostly stiff crystals without moments, the gap's dE/d ln V was on average 1.0 eV from the measured one and its dE/dP 7 meV per GPa, though a soft crystal's error per GPa can be many times that."}, "notes": ["The remaining notes are on the crystal's structure and ground state.", "The ground state's band edges weren't searched for again with spin–orbit coupling, so its gap with that may be too wide. The ground state's two gaps alone don't show whether spin–orbit coupling has inverted the bands."], "caution": "Some of these results are doubtful; see the notes after them.", "values": {"gap_slope_with_pressure_meV_per_GPa": 45.4, "gap_slope_with_log_volume_eV": -5.53, "least_direct_gap_slope_with_log_volume_eV": -5.53, "hydrostatic_bulk_modulus_GPa": 122}, "structure": {"cell": {"a": 7.7, "b": 13.325, "c": 7.707, "beta": 109.57}, "sites": [["Mg", "4a", 0, 0.0834, 0], ["Mg", "4a", 0.0059, 0.2519, 0.5007], ["Ta", "4a", 0.0054, 0.4174, 0.0018], ["Pt", "4a", 0.3628, 0.416, 0.1215], ["Pt", "4a", 0.3855, 0.2409, 0.6226], ["Pt", "4a", 0.3906, 0.0744, 0.1376], ["Sb", "4a", 0.2429, 0.085, 0.7559], ["Sb", "4a", 0.2567, 0.2462, 0.2503], ["Sb", "4a", 0.2635, 0.4114, 0.7489]], "relaxed_in": "r²SCAN", "starting_structure": "a calculated one from the Open Quantum Materials Database"}, "ground_state": {"method": "r²SCAN", "program": "dft", "energy_above_hull_meV_per_atom": 0, "band_gap_eV": 0.23, "band_gap_with_spin_orbit_eV": 0.15, "magnetic_order": "none"}, "notes_on_the_results": {"notes": ["With 1% less and more volume (steps of 0.01 in ln V), and the shape and atoms relaxed, the pressure changes by +1.25 and −1.19 GPa, which is a bulk modulus of 122 GPa. Each 1% of volume changes a by 0.34%, b by 0.33% and c by 0.33%, and the angles too.", "The r²SCAN gap changes by +57 meV when squeezed and by −54 meV when stretched, so dE/d ln V is −5.53 eV and dE/dP is 45.4 meV per GPa.", "The gap stays direct, so the least direct gap has nearly the same slope.", "Spin–orbit coupling may invert the bands, and these values, which leave it out, could then be far off.", "The remaining notes are on the crystal's structure and ground state.", "Without spin–orbit coupling, a narrow gap in r²SCAN of a compound of Sb, Te, Hg or Tl can be too wide as well as too narrow."]}, "run_times": {"this_property": ["r²SCAN relaxation in a fixed cell, 7 runs (18 atoms, 96 k-points): from 17 s (3 steps) to 43 s (4 steps) on 16 vCPUs (AMD EPYC), summing to 3.8 min.", "r²SCAN single point with band energies, 3 runs (18 atoms, 4×4×4 k-mesh): from 29 s to 34 s (both of those: bands at 94 k-points) on 16 vCPUs (AMD EPYC), summing to 94 s.", "Together these used 86 vCPU-minutes."]}}